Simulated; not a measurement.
{"formula": "K3Na(SO3)2", "space_group": "P-3m1", "property": "electric field gradients and quadrupole couplings", "method": {"name": "r²SCAN", "program": "dft", "known_error": "In our tests on 74 crystals, 83 quadrupole couplings of various elements lay typically 10% from the measured ones, and within 25% four times in five, though small ones can be far off."}, "notes": ["The gradients are for atoms at rest. Vzz is the tensor's principal value of largest size. A coupling is the size of eQVzz/h, for the isotope's tabulated quadrupole moment Q (Stone, IAEA, INDC(NDS)-0833, 2021). A site's number counts its element's sites in the structure's order.", "The remaining notes are on the crystal's structure and ground state.", "The gap in r²SCAN is typically 20 to 30% too narrow, by our tests."], "values": {"sites": {"K1": {"Vzz_1e21_V_per_m2": -2.85, "asymmetry": 0.0, "isotope": "39K", "quadrupole_coupling_size_MHz": 4.16, "highest_NQR_line_MHz": 2.08}, "K2": {"Vzz_1e21_V_per_m2": 1.53, "asymmetry": 0.0, "isotope": "39K", "quadrupole_coupling_size_MHz": 2.24, "highest_NQR_line_MHz": 1.12}, "Na": {"Vzz_1e21_V_per_m2": 0.036, "asymmetry": 0.0, "Vzz_axis": "along c", "isotope": "23Na", "quadrupole_coupling_size_MHz": 0.09, "highest_NQR_line_MHz": 0.045}, "S": {"Vzz_1e21_V_per_m2": -19.0, "asymmetry": 0.0, "isotope": "33S", "quadrupole_coupling_size_MHz": 31.8, "highest_NQR_line_MHz": 15.9}, "O": {"Vzz_1e21_V_per_m2": 12.1, "asymmetry": 0.08, "isotope": "17O", "quadrupole_coupling_size_MHz": 7.52, "highest_NQR_line_MHz": 2.25}}}, "structure": {"cell": {"a": 5.721, "c": 6.859}, "sites": [["K", "1a", 0, 0, 0], ["K", "2d", "1/3", "2/3", 0.3306], ["Na", "1b", 0, 0, 0.5], ["S", "2d", "1/3", "2/3", 0.8018], ["O", "6i", 0.1917, 0.8083, 0.7127]], "relaxed_in": "r²SCAN", "starting_structure": "a calculated one from the Alexandria database"}, "ground_state": {"method": "r²SCAN", "program": "dft", "energy_above_hull_meV_per_atom": 81, "magnetic_order": "none"}, "run_times": {"this_property": ["r²SCAN single point with electric field gradients (12 atoms, 243 k-points): 9 s on 4 vCPUs (Intel Xeon)."]}}